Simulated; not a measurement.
{"material": "amorphous SiO₂/largely crystalline HfO₂ with an oxide layer of 75% Sc and 25% Ge", "family": "dipole layers between amorphous silica and largely crystalline hafnia", "design": {"dopant": "Ge", "codopant": "Sc", "share": 75}, "added_cations_1e14_per_cm2": {"Ge": 1.81, "Sc": 5.44}, "method": "Learned potentials made this structure. NEP89 quenched the two films, and PET-MAD relaxed them, and then, with every mass set to 25 u, melted the middle of the stack at 5000 K, held it at 3200 K for 4.5 ps, cooled it to 1400 K in 9 ps and then to 100 K, and relaxed it. r²SCAN at 500 eV (PAW, Γ point, dipole correction) then relaxed it for up to 12 steps, towards 0.12 eV/Å. Atoms tagged 0 stayed where the potentials put them, and those tagged 2 moved as one body. The undoped stacks' and crystalline oxides' values were calculated beforehand in the DFT code, with the same PAW files. A threshold shift is the vacuum step of a blank, which is the same stack with a layer of HfO₂, less this stack's.", "check_against_measurements": "This method missed its check: for six elements, differences between mean shifts were 0.32 V off, where 0.25 was allowed and predicting no change gives 0.44. That supports a large change's direction, and not its size. The other quantities are unchecked. No measured shift was compared for Ge. Measured with Sc alone, in other stacks: −0.05 V for a whole film of its oxide, with fixed charge taken out (Adachi et al., ECS Transactions 11(4), 157, 2007).", "limits": "There is no silicon channel, gate metal or fixed charge, and the layer was put at the interface by hand. The potentials have no explicit long-range electrostatics. PET-MAD's energies favour large dipoles more than r²SCAN's do, so it probably exaggerates differences between layers. The slab's free faces can set its gap. The melt's height is fixed by an assumed volume for each oxide, which the added thickness mostly repeats.", "note": "This is one small glass. Its step scatters from glass to glass by 0.6 to 1.2 V, depending on the layer, so only the mean of many is a prediction. A state's shares are as the DFT code divides it among the atoms, and another division would give other shares.", "zero_of_the_shifts": "The blank only adds HfO₂ to HfO₂, which should shift nothing, yet its vacuum step lies 0.26 ± 0.05 V from that of the stack with no layer, for an unknown cause. So the zero of these shifts is unsure by about that much, and those from the blank were mostly more negative than the measured ones. This layer's mean shift is negative from the blank and positive from the stack with no layer, so the calculation doesn't show which way it moves a threshold.", "threshold_shift_of_all_cells_V": {"mean": -0.05, "standard_error": 0.074, "cells": 128, "mean_from_the_stack_with_no_layer": 0.215}, "r2SCAN": {"vacuum_step_hafnia_less_silica_eV": -1.479, "slab_gap_eV": 3.73, "highest_filled_state_shares": {"Si": 0.0, "O": 0.94, "Hf": 0.05, "Sc": 0.0, "Ge": 0.0}, "lowest_empty_state_shares": {"Si": 0.02, "O": 0.53, "Hf": 0.07, "Sc": 0.1, "Ge": 0.28}, "threshold_shift_V": -0.826, "largest_force_left_eV_per_angstrom": 0.108, "dopants": {"Ge": {"effective_coordination_number": 3.97, "oxygen_bond_angstrom": 1.762, "share_of_its_oxygens_on_Si": 0.25, "share_of_its_oxygens_on_Hf": 1.0}, "Sc": {"effective_coordination_number": 4.53, "oxygen_bond_angstrom": 2.055, "share_of_its_oxygens_on_Si": 0.62, "share_of_its_oxygens_on_Hf": 0.5}}, "Si_O_Si_bridges": 39, "oxygens_on_one_Si": 19, "O_O_bonds": 0}, "structure_from_the_learned_potentials": {"cell_angstrom": [10.5, 10.5, 29.0], "elements": "Si O Si Si Si O O Si O O Si O O O O O Si O Si O O O O Si O Si Si O O O O Si O O O Si Si Si O O O Si Si Si Si O Si O O O O O O Si O O Si O O O O O O O O O Si O O Si O O Hf Hf O O O O Hf O Hf O O O O O O O Hf O O O O Hf Hf O O O Hf Hf O O Hf Hf O O O Hf O O O O O O O Hf Hf O Hf O O O O O O O O Hf O Hf O Hf Hf O O Hf O Hf O Hf O Hf Hf O Sc O Sc O O Ge O O Ge Sc O O Sc O O O Sc O Sc O O", "tags": "000101000001100001110101011000110100001110110110101011000011010011101011212221211122111211212222122122212211221122212211112211121211211221221111111111111111111111111", "positions_angstrom": [[4.517, 4.554, 6.289], [3.075, 4.313, 6.982], [4.161, 9.939, 6.306], [6.179, 8.637, 13.126], [8.043, 7.101, 6.372], [4.384, 0.544, 10.323], [4.951, 3.144, 5.633], [3.866, 0.668, 8.787], [1.1, 3.578, 8.649], [8.564, 9.489, 8.738], [5.426, 1.963, 6.65], [6.867, 10.056, 10.681], [0.45, 1.875, 12.399], [9.339, 2.092, 8.377], [1.422, 2.11, 6.542], [8.844, 5.83, 5.775], [1.598, 0.598, 7.122], [7.59, 6.583, 15.076], [5.601, 0.314, 11.37], [8.707, 6.391, 12.017], [9.036, 8.365, 6.434], [5.151, 5.223, 12.275], [6.899, 2.22, 7.215], [2.304, 6.653, 12.245], [2.257, 0.732, 8.601], [5.045, 6.418, 11.218], [8.467, 9.856, 10.327], [7.51, 6.721, 7.869], [4.508, 1.939, 8.004], [8.569, 0.456, 6.48], [10.289, 0.925, 14.838], [9.843, 7.555, 12.082], [5.689, 4.797, 7.396], [2.044, 8.356, 18.264], [2.621, 10.382, 6.087], [6.006, 6.187, 8.168], [9.541, 4.578, 6.491], [8.461, 1.982, 6.996], [9.646, 1.926, 17.704], [5.692, 6.114, 9.752], [9.127, 0.782, 10.788], [9.264, 9.726, 7.27], [6.928, 2.335, 13.224], [7.141, 4.283, 19.042], [1.624, 3.633, 7.096], [7.596, 9.258, 13.429], [9.572, 2.096, 11.58], [5.227, 0.574, 5.835], [5.982, 7.586, 11.924], [0.638, 4.596, 6.232], [6.91, 1.259, 14.419], [5.017, 7.252, 7.447], [9.869, 5.378, 14.193], [6.13, 7.002, 15.732], [9.304, 4.631, 8.124], [4.519, 5.859, 5.298], [5.155, 7.275, 5.821], [0.322, 10.137, 7.315], [10.024, 8.162, 13.583], [5.094, 9.86, 12.666], [6.736, 7.377, 5.437], [3.462, 6.8, 11.072], [4.384, 8.617, 5.4], [4.37, 9.854, 7.946], [9.31, 8.723, 11.073], [9.785, 3.371, 10.594], [1.016, 1.204, 13.768], [8.979, 3.137, 5.974], [5.166, 5.684, 15.667], [10.008, 3.449, 9.009], [6.026, 1.754, 11.989], [2.309, 5.117, 12.883], [3.721, 2.846, 22.182], [5.768, 1.258, 16.235], [8.964, 1.435, 21.696], [3.723, 1.474, 23.656], [1.974, 3.964, 21.88], [3.395, 0.122, 19.326], [0.222, 2.85, 22.177], [7.33, 2.888, 19.852], [5.04, 1.112, 19.533], [3.722, 2.62, 20.131], [5.47, 1.436, 21.696], [3.719, 6.734, 23.627], [2.025, 0.017, 13.554], [0.244, 7.748, 19.972], [7.124, 0.412, 19.504], [1.976, 9.221, 21.868], [5.515, 6.686, 19.512], [10.291, 3.642, 16.021], [7.222, 4.295, 23.7], [7.228, 2.902, 16.613], [3.718, 4.292, 23.702], [0.225, 8.104, 22.148], [5.47, 5.442, 23.266], [8.97, 3.961, 21.885], [9.371, 10.028, 18.873], [3.727, 9.53, 23.686], [8.974, 0.18, 23.274], [0.105, 8.794, 17.838], [5.469, 3.962, 21.89], [0.224, 4.294, 23.695], [7.224, 8.101, 22.152], [2.166, 6.74, 19.539], [0.221, 6.734, 23.62], [5.467, 6.689, 21.674], [4.984, 2.288, 17.857], [9.36, 6.239, 19.584], [5.479, 9.219, 21.871], [1.974, 6.694, 21.67], [2.748, 7.644, 13.442], [0.749, 6.981, 16.473], [7.219, 1.476, 23.657], [0.226, 9.532, 23.686], [0.223, 1.475, 23.647], [8.964, 1.342, 19.594], [3.726, 8.102, 22.15], [7.219, 6.734, 23.628], [4.177, 4.099, 17.074], [3.911, 7.762, 20.019], [5.384, 10.166, 17.905], [1.366, 0.079, 17.186], [8.966, 6.69, 21.67], [7.228, 9.531, 23.691], [7.34, 5.561, 20.029], [4.586, 3.08, 15.444], [2.276, 3.105, 17.609], [1.973, 5.442, 23.258], [0.639, 5.251, 19.34], [7.219, 2.848, 22.183], [0.167, 2.593, 20.074], [7.342, 9.282, 18.215], [8.971, 5.442, 23.261], [8.93, 7.507, 18.145], [5.537, 8.102, 14.57], [5.476, 0.18, 23.275], [1.977, 1.438, 21.694], [2.0, 3.547, 19.606], [8.974, 9.219, 21.869], [1.977, 0.18, 23.272], [5.733, 4.781, 18.379], [0.933, 1.917, 16.536], [3.323, 9.81, 17.526], [6.853, 8.109, 19.891], [3.438, 9.329, 14.192], [0.828, 7.002, 11.628], [8.054, 5.274, 13.411], [8.556, 4.555, 18.188], [9.532, 9.021, 16.145], [8.837, 3.317, 16.903], [3.24, 8.28, 15.988], [7.384, 10.438, 16.502], [2.486, 6.734, 16.293], [1.088, 4.443, 14.338], [6.197, 7.565, 17.282], [1.708, 2.449, 14.651], [8.553, 10.259, 14.868], [8.467, 2.586, 12.673], [6.56, 3.813, 13.728], [2.655, 5.125, 15.487], [4.511, 4.6, 14.014], [3.269, 5.078, 19.858], [9.639, 7.204, 15.209], [3.293, 6.092, 17.724], [4.051, 0.239, 15.759]]}, "structure_after_r2SCAN": {"cell_angstrom": [10.5, 10.5, 29.0], "elements": "Si O Si Si Si O O Si O O Si O O O O O Si O Si O O O O Si O Si Si O O O O Si O O O Si Si Si O O O Si Si Si Si O Si O O O O O O Si O O Si O O O O O O O O O Si O O Si O O Hf Hf O O O O Hf O Hf O O O O O O O Hf O O O O Hf Hf O O O Hf Hf O O Hf Hf O O O Hf O O O O O O O Hf Hf O Hf O O O O O O O O Hf O Hf O Hf Hf O O Hf O Hf O Hf O Hf Hf O Sc O Sc O O Ge O O Ge Sc O O Sc O O O Sc O Sc O O", "tags": "000101000001100001110101011000110100001110110110101011000011010011101011212221211122111211212222122122212211221122212211112211121211211221221111111111111111111111111", "positions_angstrom": [[4.517, 4.554, 6.289], [3.075, 4.313, 6.982], [4.161, 9.939, 6.306], [6.077, 8.461, 13.023], [8.043, 7.101, 6.372], [4.356, 0.511, 10.319], [4.951, 3.144, 5.633], [3.866, 0.668, 8.787], [1.1, 3.578, 8.649], [8.564, 9.489, 8.738], [5.426, 1.963, 6.65], [6.831, 9.982, 10.648], [0.394, 1.919, 12.388], [9.339, 2.092, 8.377], [1.422, 2.11, 6.542], [8.844, 5.83, 5.775], [1.598, 0.598, 7.122], [7.431, 6.289, 14.824], [5.556, 0.203, 11.352], [8.579, 6.244, 11.777], [9.036, 8.365, 6.434], [5.119, 5.047, 12.165], [6.899, 2.22, 7.215], [2.171, 6.361, 11.997], [2.257, 0.732, 8.601], [4.952, 6.248, 11.126], [8.436, 9.796, 10.322], [7.51, 6.721, 7.869], [4.508, 1.939, 8.004], [8.569, 0.456, 6.48], [10.299, 0.509, 14.574], [9.754, 7.358, 11.916], [5.689, 4.797, 7.396], [1.91, 7.954, 18.054], [2.621, 10.382, 6.087], [6.006, 6.187, 8.168], [9.541, 4.578, 6.491], [8.461, 1.982, 6.996], [9.528, 1.541, 17.414], [5.703, 6.004, 9.719], [9.092, 0.719, 10.822], [9.264, 9.726, 7.27], [6.894, 2.211, 13.218], [7.009, 3.749, 18.486], [1.624, 3.633, 7.096], [7.507, 9.047, 13.304], [9.515, 2.074, 11.541], [5.227, 0.574, 5.835], [5.811, 7.462, 11.808], [0.638, 4.596, 6.232], [7.002, 1.15, 14.415], [5.017, 7.252, 7.447], [9.759, 5.086, 13.923], [5.978, 6.698, 15.498], [9.304, 4.631, 8.124], [4.519, 5.859, 5.298], [5.155, 7.275, 5.821], [0.322, 10.137, 7.315], [9.954, 7.867, 13.445], [5.024, 9.719, 12.598], [6.736, 7.377, 5.437], [3.368, 6.534, 10.868], [4.384, 8.617, 5.4], [4.37, 9.854, 7.946], [9.273, 8.645, 11.029], [9.751, 3.359, 10.585], [1.014, 0.921, 13.549], [8.979, 3.137, 5.974], [4.948, 5.447, 15.394], [10.008, 3.449, 9.009], [5.974, 1.619, 12.017], [2.131, 4.801, 12.541], [3.567, 2.374, 21.909], [5.573, 0.874, 16.058], [8.81, 0.963, 21.424], [3.569, 1.002, 23.383], [1.82, 3.492, 21.607], [3.271, -0.384, 19.148], [0.068, 2.378, 21.904], [7.23, 2.471, 19.527], [4.877, 0.666, 19.302], [3.539, 2.155, 19.87], [5.315, 0.964, 21.423], [3.565, 6.262, 23.354], [1.975, -0.244, 13.125], [0.084, 7.316, 19.694], [6.956, -0.042, 19.306], [1.822, 8.749, 21.595], [5.415, 6.201, 19.245], [10.083, 3.134, 15.558], [7.067, 3.822, 23.427], [7.06, 2.663, 16.88], [3.564, 3.82, 23.429], [0.07, 7.632, 21.875], [5.315, 4.97, 22.993], [8.816, 3.489, 21.612], [9.213, 9.652, 18.611], [3.573, 9.058, 23.413], [8.82, -0.292, 23.001], [-0.036, 8.382, 17.664], [5.315, 3.49, 21.617], [0.069, 3.822, 23.422], [7.07, 7.629, 21.879], [2.019, 6.292, 19.255], [0.066, 6.262, 23.347], [5.313, 6.217, 21.401], [4.752, 1.867, 17.629], [9.167, 5.79, 19.299], [5.324, 8.747, 21.598], [1.82, 6.222, 21.397], [2.64, 7.295, 13.231], [0.594, 6.591, 16.264], [7.064, 1.004, 23.384], [0.072, 9.06, 23.413], [0.069, 1.003, 23.374], [8.78, 0.955, 19.331], [3.571, 7.63, 21.877], [7.064, 6.262, 23.356], [3.947, 3.711, 16.864], [3.78, 7.268, 19.75], [5.23, 9.786, 17.65], [1.262, -0.305, 16.975], [8.811, 6.218, 21.398], [7.074, 9.059, 23.418], [7.185, 5.034, 19.6], [4.497, 2.748, 15.24], [2.086, 2.722, 17.365], [1.819, 4.97, 22.986], [0.482, 4.813, 19.131], [7.065, 2.376, 21.91], [0.007, 2.138, 19.808], [7.206, 8.877, 17.996], [8.817, 4.97, 22.988], [8.784, 7.106, 17.875], [5.417, 7.891, 14.427], [5.322, -0.292, 23.002], [1.823, 0.966, 21.422], [1.823, 3.116, 19.37], [8.82, 8.747, 21.596], [1.823, -0.292, 22.999], [5.54, 4.398, 18.03], [0.821, 1.501, 16.297], [3.166, 9.38, 17.318], [6.755, 7.629, 19.654], [3.284, 9.011, 13.965], [0.714, 6.794, 11.389], [7.938, 5.044, 13.127], [8.56, 4.241, 17.863], [9.4, 8.676, 15.97], [8.767, 2.959, 16.643], [3.041, 7.916, 15.731], [7.246, 10.111, 16.326], [2.316, 6.336, 15.968], [0.917, 4.01, 13.927], [6.05, 7.201, 17.06], [1.732, 2.066, 14.51], [8.5, 9.965, 14.749], [8.378, 2.598, 12.585], [6.457, 3.658, 13.718], [2.465, 4.743, 15.137], [4.375, 4.306, 13.83], [3.132, 4.612, 19.526], [9.495, 6.856, 15.026], [3.069, 5.674, 17.417], [3.909, -0.133, 15.514]]}, "run_times": ["melt and quench of 2 cells with the learned potential PET-MAD, 64 runs (165 atoms): 1,991 to 5,880 s each on 4 vCPUs (AMD EPYC, Intel Xeon).", "r²SCAN relaxation, 128 runs (165 atoms): 129 to 1,307 s each on 16 vCPUs (AMD EPYC, Intel Xeon).", "HSE06 single point, 4 runs (165 atoms): 437 to 1,139 s each on 16 vCPUs (AMD EPYC, Intel Xeon)."]}